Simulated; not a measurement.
{"formula": "ZnTiWO6", "space_group": "P-31c", "property": "effective masses", "method": {"name": "r²SCAN without spin–orbit coupling or phonons, as the bare bands' conductivity masses, averaged over each edge's carriers at 300 K", "program": "The DFT code and BoltzTraP2 26.3.1", "known_error": "In our tests against HSE06 with spin–orbit coupling, r²SCAN's mean masses were 8% off for the electrons of 12 semiconductors and 13% off for the holes of nine, which were mostly too light."}, "notes": ["A carrier's mass is the harmonic mean over directions.", "The distance to the next band is the least at one k-point, among the states within 0.1 eV of the edge.", "Coordinates of k are in the reciprocal axes of the conventional cell.", "The remaining notes are on the crystal's structure and ground state.", "In a wide-gap oxide of Ti, V, Nb, Ta, Mo or W, the gap in r²SCAN is typically 0 to 15% below the measured edge of absorption, by our tests."], "structure": {"cell": {"a": 5.035, "c": 8.922}, "sites": [["Zn", "2b", 0, 0, 0], ["Ti", "2c", "1/3", "2/3", 0.25], ["W", "2d", "2/3", "1/3", 0.25], ["O", "12i", 0.0058, 0.3555, 0.6335]], "relaxed_in": "r²SCAN", "starting_structure": "a calculated one from the Alexandria database"}, "values": {"electron_mass_mₑ": 1.7, "electron_masses_by_direction_mₑ": {"in the ab plane": 1.5, "along c": 2.6}, "electron_density_of_states_mass_mₑ": 3.6, "effective_density_of_conduction_states_at_300_K_per_cm3": 1.7e+20, "conduction_bottom_at": "near k = (0.35, 0.31, 0.45)", "distance_to_the_next_conduction_band_eV": 0.0, "hole_mass_mₑ": 1.6, "hole_masses_by_direction_mₑ": {"in the ab plane": 2.7, "along c": 0.88}, "hole_density_of_states_mass_mₑ": 8.6, "effective_density_of_valence_states_at_300_K_per_cm3": 6.3e+20, "valence_top_at": "near k = (0.17, 0.17, 0.1)", "distance_to_the_next_valence_band_eV": 0.05}, "ground_state": {"method": "r²SCAN", "program": "dft", "energy_above_hull_meV_per_atom": 85, "magnetic_order": "none"}, "notes_on_the_results": {"notes": ["The valence band comes within 0.02 eV of its top at a point near k = (0.26, 0.05, 0.02) too."]}, "run_times": {"this_property": ["r²SCAN single point with band energies, 2 runs (18 atoms, 48 k-points): 7 s (bands at 2 k-points) and 14 s (bands at 40 k-points) on 4 vCPUs (AMD EPYC).", "r²SCAN single point with band energies, 4 runs (18 atoms, 48 k-points): from 14 s (bands at 261 k-points) to 23 s (bands at 320 k-points) on 16 vCPUs (AMD EPYC), summing to 73 s.", "BoltzTraP2, band interpolation and Boltzmann transport (18 atoms, 10 bands, 525 irreducible k-points): 9 s on 4 vCPUs (AMD EPYC).", "Together these used 21 vCPU-minutes."]}}